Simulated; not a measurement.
{"material": "amorphous SiO₂/largely crystalline HfO₂ with an oxide layer of 50% Yb and 50% Zr, at 3.6×10¹⁴ cations/cm²", "family": "thinner and thicker dipole layers between amorphous silica and largely crystalline hafnia", "design": {"dopant": "Zr", "codopant": "Yb", "share": 50, "cations": 4}, "added_cations_1e14_per_cm2": {"Yb": 1.81, "Zr": 1.81}, "method": "Learned potentials made this structure. NEP89 quenched the two films, and PET-MAD relaxed them, and then, with every mass set to 25 u, melted the middle of the stack at 5000 K, held it at 3200 K for 4.5 ps, cooled it to 1400 K in 9 ps and then to 100 K, and relaxed it. r²SCAN in VASP at 420 eV (PAW, Γ point, dipole correction) then relaxed it for up to 12 steps, towards 0.12 eV/Å. Atoms tagged 0 stayed where the potentials put them, and those tagged 2 moved as one body. A threshold shift is the vacuum step of a blank, which is the same stack with a layer of HfO₂, less this stack's. The learned potential is poor for open 4f shells, so it melted Lu in place of Yb, and only the DFT relaxation tells the two apart. There Yb is trivalent, with its 4f electrons held in the core, so their levels are left out of the gap. Our DFT code has no PAW file of Eu, Gd or Yb with 4f in the core, so VASP calculated these cells. The undoped ones are our DFT code's. The blank's layer has as many cations as this one. What HSE06 adds to the blank is taken from a blank with eight. No cell was tested for whether bonds still join the silica to the hafnia.", "check_against_measurements": "At this dose the method failed its check. With La, Al and Y, mean shifts from the blank were 0.165 V off, where predicting no shift gives 0.166, though the three came out in the measured order. From the stack with no layer, which wasn't the check's zero, they were 0.05 V off. The measured values were interpolated or scaled from other doses, and the other elements and quantities are unchecked at this one. No measured shift was compared for Yb. No measured shift was compared for Zr.", "limits": "There is no silicon channel, gate metal or fixed charge, and the layer was put at the interface by hand. The potentials have no explicit long-range electrostatics. PET-MAD's energies favour large dipoles more than r²SCAN's do, so it probably exaggerates differences between layers. The slab's free faces can set its gap. The melt's height is fixed by an assumed volume for each oxide, which the added thickness mostly repeats.", "note": "This is one small glass. Its step scatters from glass to glass by 0.6 to 1.2 V, depending on the layer, so only the mean of many is a prediction. A state's shares are of its weight inside VASP's PAW spheres, and another division would give other shares.", "zero_of_the_shifts": "The blank only adds HfO₂ to HfO₂, which should shift nothing, yet its vacuum step lies 0.21 ± 0.05 V from that of the stack with no layer, for an unknown cause. So the zero of these shifts is unsure by about that much, and those from the blank were mostly more negative than the measured ones. This layer's mean shift is negative from the blank and positive from the stack with no layer, so the calculation doesn't show which way it moves a threshold.", "threshold_shift_of_all_cells_V": {"mean": -0.121, "standard_error": 0.069, "cells": 128, "mean_from_the_stack_with_no_layer": 0.092}, "r2SCAN": {"vacuum_step_hafnia_less_silica_eV": -0.683, "slab_gap_eV": 3.629, "highest_filled_state_shares": {"O": 0.92, "Si": 0.0, "Hf": 0.05, "Yb": 0.02, "Zr": 0.0}, "lowest_empty_state_shares": {"O": 0.27, "Si": 0.07, "Hf": 0.58, "Yb": 0.02, "Zr": 0.06}, "threshold_shift_V": -0.714, "largest_force_left_eV_per_angstrom": 0.167, "dopants": {"Yb": {"effective_coordination_number": 4.69, "oxygen_bond_angstrom": 2.161, "share_of_its_oxygens_on_Si": 0.1, "share_of_its_oxygens_on_Hf": 0.9}, "Zr": {"effective_coordination_number": 4.2, "oxygen_bond_angstrom": 2.033, "share_of_its_oxygens_on_Si": 0.38, "share_of_its_oxygens_on_Hf": 0.62}}, "Si_O_Si_bridges": 43, "oxygens_on_one_Si": 9, "O_O_bonds": 0}, "structure_from_the_learned_potentials": {"cell_angstrom": [10.5, 10.5, 28.0], "elements": "O Si Si Si O O O Si O O O Si Si O Si O Si Si Si O Si O O Si O O O Si Si O O O O O Si O O Si O O Si O O O O Si O O Si O O O O Si O Si O O O Si Si O O Si O O O O O O O O O O O O O O O Hf O O O Hf O O O Hf O O Hf O Hf O O O O Hf O O O Hf O O Hf O O Hf Hf Hf O O O Hf O Hf O O O O O Hf Hf Hf Hf O O O Hf Hf O O Hf O O O Hf Hf Hf O Hf O O O O O O Yb O Zr O O Zr O Yb", "tags": "00111100000110111001000110100110001110100111110011010100111110001101111012212111111212121221211121122221122121122121221212122111122212221121222111111111111", "positions_angstrom": [[3.377, 3.662, 5.952], [4.443, 4.417, 6.936], [7.23, 6.671, 9.078], [4.317, 2.214, 11.578], [7.37, 7.222, 12.459], [1.434, 5.958, 12.321], [4.053, 10.207, 8.4], [3.452, 9.07, 7.398], [10.32, 10.194, 5.765], [0.429, 7.787, 7.048], [9.6, 4.135, 7.263], [4.09, 8.721, 12.046], [5.102, 10.282, 9.656], [0.727, 4.237, 5.308], [4.98, 4.093, 13.586], [4.934, 1.095, 10.586], [1.991, 6.795, 11.059], [1.226, 7.245, 8.397], [0.24, 4.218, 8.382], [3.54, 4.81, 13.36], [5.361, 7.169, 6.88], [0.87, 9.965, 8.22], [9.397, 2.346, 5.274], [8.048, 7.848, 13.84], [0.753, 1.294, 10.089], [4.699, 8.564, 6.493], [9.17, 10.334, 9.498], [9.644, 3.925, 5.676], [10.428, 0.563, 8.895], [4.528, 8.98, 13.489], [8.141, 7.929, 9.574], [4.219, 6.012, 6.813], [7.773, 5.666, 7.908], [6.551, 6.678, 5.888], [1.482, 2.414, 11.013], [4.486, 3.671, 10.896], [9.92, 3.817, 9.751], [0.819, 9.331, 6.72], [4.971, 2.512, 13.016], [2.749, 7.837, 8.235], [1.814, 3.294, 6.154], [7.828, 9.829, 11.588], [2.748, 1.772, 11.801], [10.412, 7.369, 16.194], [8.722, 4.828, 11.922], [2.195, 5.646, 13.783], [6.019, 4.172, 6.543], [0.948, 5.666, 8.493], [7.914, 9.496, 10.022], [6.622, 10.094, 9.201], [9.992, 1.498, 7.642], [8.791, 6.499, 14.313], [1.41, 1.772, 5.744], [3.468, 4.382, 9.882], [2.364, 9.515, 6.269], [7.235, 5.285, 6.398], [2.602, 7.082, 14.419], [2.068, 3.614, 10.11], [0.956, 7.507, 10.018], [9.481, 3.518, 11.32], [7.311, 5.678, 11.926], [4.112, 3.984, 8.46], [5.928, 7.349, 8.408], [10.37, 1.303, 6.06], [6.84, 5.78, 10.369], [0.434, 3.127, 12.022], [1.483, 3.366, 7.752], [6.979, 8.614, 14.794], [4.856, 9.036, 10.715], [8.629, 2.186, 11.656], [3.164, 5.934, 10.278], [8.346, 4.826, 5.282], [4.512, 9.17, 18.679], [3.403, 5.224, 20.908], [10.402, 10.473, 20.905], [5.695, 3.906, 18.279], [6.901, 7.751, 20.718], [10.496, 2.401, 17.299], [1.106, 0.34, 16.349], [3.4, 0.257, 17.547], [2.662, 8.811, 16.914], [1.764, 0.722, 19.01], [1.224, 4.748, 14.738], [10.402, 3.75, 22.294], [4.314, 6.814, 16.697], [8.651, 2.456, 22.665], [5.44, 3.997, 15.081], [1.652, 1.086, 21.188], [7.888, 4.942, 16.298], [5.151, 7.708, 22.673], [3.403, 3.748, 22.29], [4.905, 1.373, 18.916], [5.154, 1.086, 21.188], [8.232, 3.8, 18.721], [1.694, 6.759, 19.019], [7.43, 1.048, 14.199], [3.401, 2.497, 20.704], [6.874, 10.376, 15.926], [6.91, 10.275, 17.969], [1.656, 4.896, 22.724], [3.402, 10.47, 20.902], [8.652, 6.342, 21.205], [1.651, 2.456, 22.658], [5.246, 6.566, 19.13], [3.515, 7.453, 18.434], [8.652, 10.153, 22.722], [10.403, 5.226, 20.912], [6.443, 8.578, 18.814], [10.401, 9.006, 22.3], [0.702, 2.236, 15.406], [7.032, 7.433, 17.437], [5.152, 2.455, 22.66], [10.395, 2.501, 20.707], [7.066, 5.417, 18.05], [5.153, 4.895, 22.723], [10.368, 7.147, 18.306], [10.393, 7.753, 20.719], [8.649, 7.71, 22.68], [0.019, 0.872, 14.088], [6.901, 2.499, 20.705], [8.761, 1.221, 19.11], [8.652, 1.089, 21.19], [6.886, 2.153, 18.528], [5.154, 6.338, 21.201], [6.904, 3.748, 22.293], [10.311, 9.086, 18.034], [10.369, 5.228, 17.494], [3.032, 2.073, 16.85], [3.926, 8.211, 15.449], [3.402, 9.004, 22.297], [6.904, 5.224, 20.91], [1.653, 10.151, 22.719], [10.44, 0.501, 18.212], [5.151, 10.151, 22.72], [1.649, 7.71, 22.672], [8.654, 4.897, 22.726], [9.808, 5.389, 15.55], [10.358, 3.714, 18.818], [6.902, 9.004, 22.299], [8.939, 10.349, 16.279], [1.652, 6.339, 21.202], [6.903, 10.471, 20.905], [3.4, 7.749, 20.716], [8.658, 6.435, 19.139], [9.275, 9.003, 13.745], [2.691, 8.103, 11.746], [6.9, 1.886, 16.574], [7.368, 3.202, 15.094], [9.592, 3.349, 14.983], [8.772, 0.567, 12.905], [6.223, 4.842, 12.783], [1.742, 3.962, 19.028], [10.384, 9.349, 15.578], [4.777, 10.093, 16.058], [3.639, 3.227, 18.557]]}, "structure_after_r2SCAN": {"cell_angstrom": [10.5, 10.5, 28.0], "elements": "O Si Si Si O O O Si O O O Si Si O Si O Si Si Si O Si O O Si O O O Si Si O O O O O Si O O Si O O Si O O O O Si O O Si O O O O Si O Si O O O Si Si O O Si O O O O O O O O O O O O O O O Hf O O O Hf O O O Hf O O Hf O Hf O O O O Hf O O O Hf O O Hf O O Hf Hf Hf O O O Hf O Hf O O O O O Hf Hf Hf Hf O O O Hf Hf O O Hf O O O Hf Hf Hf O Hf O O O O O O Yb O Zr O O Zr O Yb", "tags": "00111100000110111001000110100110001110100111110011010100111110001101111012212111111212121221211121122221122121122121221212122111122212221121222111111111111", "positions_angstrom": [[3.377, 3.662, 5.952], [4.443, 4.417, 6.936], [7.223, 6.647, 9.08], [4.374, 2.224, 11.529], [7.513, 7.063, 12.425], [1.515, 5.913, 12.296], [4.053, 10.207, 8.4], [3.452, 9.07, 7.398], [10.32, 10.194, 5.765], [0.429, 7.787, 7.048], [9.6, 4.135, 7.263], [4.151, 8.645, 12.082], [5.125, 10.31, 9.64], [0.727, 4.237, 5.308], [5.059, 4.009, 13.619], [5.004, 1.187, 10.465], [2.019, 6.8, 11.052], [1.226, 7.245, 8.397], [0.24, 4.218, 8.382], [3.647, 4.796, 13.42], [5.361, 7.169, 6.88], [0.87, 9.965, 8.22], [9.397, 2.346, 5.274], [8.184, 7.573, 13.834], [0.79, 1.272, 10.069], [4.699, 8.564, 6.493], [9.172, 10.316, 9.471], [9.644, 3.925, 5.676], [10.428, 0.563, 8.895], [4.674, 8.702, 13.518], [8.174, 7.886, 9.519], [4.219, 6.012, 6.813], [7.773, 5.666, 7.908], [6.551, 6.678, 5.888], [1.533, 2.389, 10.987], [4.506, 3.71, 10.908], [9.942, 3.739, 9.732], [0.819, 9.331, 6.72], [5.014, 2.45, 12.983], [2.749, 7.837, 8.235], [1.814, 3.294, 6.154], [7.888, 9.679, 11.566], [2.814, 1.744, 11.742], [10.566, 6.975, 16.204], [8.706, 4.65, 11.865], [2.25, 5.59, 13.769], [6.019, 4.172, 6.543], [0.948, 5.666, 8.493], [7.938, 9.44, 9.992], [6.636, 10.041, 9.192], [9.992, 1.498, 7.642], [8.892, 6.209, 14.321], [1.41, 1.772, 5.744], [3.484, 4.398, 9.884], [2.364, 9.515, 6.269], [7.235, 5.285, 6.398], [2.583, 7.043, 14.425], [2.094, 3.611, 10.097], [0.963, 7.504, 10.021], [9.517, 3.371, 11.298], [7.34, 5.546, 11.888], [4.112, 3.984, 8.46], [5.928, 7.349, 8.408], [10.37, 1.303, 6.06], [6.834, 5.73, 10.346], [0.484, 3.078, 12.004], [1.483, 3.366, 7.752], [7.12, 8.324, 14.796], [4.857, 9.162, 10.787], [8.743, 1.996, 11.653], [3.187, 5.956, 10.242], [8.346, 4.826, 5.282], [4.78, 8.731, 18.706], [3.59, 4.75, 20.834], [10.589, 9.999, 20.831], [5.881, 3.478, 18.281], [7.088, 7.277, 20.644], [10.642, 1.96, 17.308], [1.16, -0.09, 16.29], [3.692, -0.123, 17.641], [2.874, 8.497, 17.024], [1.946, 0.259, 18.974], [1.288, 4.661, 14.665], [10.59, 3.276, 22.22], [4.453, 6.49, 16.612], [8.838, 1.982, 22.592], [5.585, 3.802, 15.082], [1.839, 0.612, 21.114], [8.044, 4.559, 16.297], [5.338, 7.234, 22.6], [3.59, 3.274, 22.217], [5.094, 0.944, 18.882], [5.341, 0.611, 21.114], [8.412, 3.374, 18.686], [1.895, 6.348, 18.96], [7.574, 0.767, 14.164], [3.588, 2.023, 20.631], [7.035, 10.07, 15.888], [7.089, 9.887, 17.903], [1.843, 4.422, 22.651], [3.589, 9.996, 20.828], [8.839, 5.868, 21.131], [1.838, 1.982, 22.585], [5.424, 6.098, 19.063], [3.719, 7.058, 18.402], [8.84, 9.678, 22.648], [10.59, 4.752, 20.839], [6.691, 8.186, 18.776], [10.588, 8.531, 22.227], [0.809, 1.785, 15.422], [7.235, 7.008, 17.421], [5.339, 1.981, 22.586], [10.582, 2.027, 20.633], [7.225, 5.005, 18.048], [5.34, 4.421, 22.65], [10.559, 6.73, 18.29], [10.58, 7.278, 20.645], [8.836, 7.235, 22.606], [0.191, 0.572, 13.991], [7.088, 2.025, 20.632], [8.932, 0.773, 19.065], [8.839, 0.615, 21.117], [7.091, 1.751, 18.489], [5.341, 5.863, 21.128], [7.091, 3.274, 22.219], [10.372, 8.661, 18.015], [10.55, 4.816, 17.458], [3.198, 1.635, 16.878], [4.048, 7.952, 15.464], [3.589, 8.53, 22.223], [7.091, 4.75, 20.836], [1.84, 9.677, 22.645], [10.621, 0.059, 18.19], [5.338, 9.677, 22.646], [1.836, 7.235, 22.598], [8.841, 4.423, 22.652], [9.932, 5.06, 15.539], [10.522, 3.313, 18.782], [7.089, 8.529, 22.226], [9.068, 9.991, 16.209], [1.839, 5.864, 21.128], [7.09, 9.997, 20.831], [3.587, 7.275, 20.643], [8.852, 5.984, 19.091], [9.411, 8.71, 13.69], [2.727, 8.107, 11.734], [7.046, 1.556, 16.532], [7.482, 2.894, 15.06], [9.77, 2.994, 15.005], [8.924, 0.326, 12.877], [6.246, 4.774, 12.774], [1.906, 3.545, 19.009], [10.49, 8.92, 15.534], [4.949, 9.764, 16.075], [3.809, 2.843, 18.547]]}, "run_times": ["melt and quench of 2 cells with the learned potential PET-MAD, 64 runs (155 atoms): 2,494 to 3,785 s each on 4 vCPUs (AMD EPYC, Intel Xeon).", "r²SCAN relaxation in VASP, 128 runs (155 atoms): 905 to 5,719 s each on 16 vCPUs (AMD EPYC, Intel Xeon).", "HSE06 single point in VASP, 4 runs (155 atoms): 1,157 to 1,692 s each on 16 vCPUs (AMD EPYC, Intel Xeon)."]}